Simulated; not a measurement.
{"series": "A free film of Hf0.5Zr0.5O2 with faces that come from the fluorite cube's {110}, 8 layers of cations thick, at +1.5% biaxial strain, bare", "what_changes": "the phase and its face", "about": "These values are gathered from the members' own records, and the series may have further members that aren't given here. A pair of members is compared in the methods that have both. The methods disagree on it if two put it in opposite orders, each by more than any stated margin, and it's otherwise too close to tell if one is within that margin. Signs are counted likewise. A percentage is null where the mean size is within the margin. Agreement between methods doesn't show that they're right.", "quantities": [{"quantity": "the mean surface energy of its two faces, in J/m²", "methods_and_checks": ["Single points, in VASP unless another code is named, on r²SCAN+rVV10 structures that the learned potential PET-MAD searched, at 0 K with static nuclei. One-shot HSE06 is HSE06's energy and levels on r²SCAN+rVV10's orbitals, without self-consistency. r²SCAN+rVV10's bare surface energies, as means over Wulff shapes, against 17 measured on oxides, nearly all by calorimetry on powders: 28% off on average (our mark is 25%), and 7 are too large in size; the changes between them are 79% off (mark 50%), and 37 of 49 go the right way. This missed our marks. The measurements disagree too: monoclinic ZrO2 has 3.45 J/m² by its heat of solution (Radha et al., 2009), and 1.93 by that of adsorbing water (Drazin and Castro, 2015). r²SCAN+rVV10's shifts of the outer atoms, against 18 from diffraction on TiO2, Al2O3, MgO and ZnO: 64% off on average (our mark is 40%), and 12 are too large in size; 16 of 18 have the right sign. This missed our marks. A search with twice the effort, from another seed, found a lower form, by over 0.02 J/m², in 0 of 40 bare films that keep their phase. The largest gain was 0.00 J/m², or 0% of their mean surface energy. The records give the forms so found, but a film with no such start may have missed as much."], "members": [{"member": "monoclinic (P2₁/c), (-101)", "r²SCAN+rVV10": 1.651, "r²SCAN": 1.457, "PBEsol": 1.328, "LDA": 1.487, "one-shot HSE06": 1.343, "HSE06": 1.339}, {"member": "monoclinic (P2₁/c), (011)", "r²SCAN+rVV10": 1.825, "r²SCAN": 1.605, "PBEsol": 1.499, "LDA": 1.685, "one-shot HSE06": 1.478, "HSE06": 1.476}, {"member": "monoclinic (P2₁/c), (110)", "r²SCAN+rVV10": 1.744, "r²SCAN": 1.525, "PBEsol": 1.405, "LDA": 1.592, "one-shot HSE06": 1.401, "HSE06": 1.397}, {"member": "polar orthorhombic (Pca2₁), (011)", "note": "A film that we count as having left this phase is 0.42 J/m² lower in r²SCAN+rVV10. Its faces have over 11 μC/cm² of uncancelled charge. Any faces with which it leaves its phase are passed over, so its faces needn't be those that it has at other thicknesses."}, {"member": "polar orthorhombic (Pca2₁), (101)", "note": "A film that we count as having left this phase is 0.18 J/m² lower in r²SCAN+rVV10. Its faces have over 11 μC/cm² of uncancelled charge. Any faces with which it leaves its phase are passed over, so its faces needn't be those that it has at other thicknesses."}, {"member": "polar orthorhombic (Pca2₁), (110)", "r²SCAN+rVV10": 1.878, "r²SCAN": 1.645, "PBEsol": 1.519, "LDA": 1.707, "one-shot HSE06": 1.519, "HSE06": 1.516}, {"member": "tetragonal (P4₂/nmc), (100)", "note": "It has left its phase, as it was cut."}, {"member": "tetragonal (P4₂/nmc), (112)", "note": "A film that we count as having left this phase is 0.29 J/m² lower in r²SCAN+rVV10. Any faces with which it leaves its phase are passed over, so its faces needn't be those that it has at other thicknesses.", "r²SCAN+rVV10": 1.99, "r²SCAN": 1.732, "PBEsol": 1.623, "LDA": 1.864, "one-shot HSE06": 1.578, "HSE06": 1.576}], "agreement": {"margin": 0.02, "all methods": {"on_each_member's_sign": {"agree": 5, "disagree": 0}, "on_each_pair's_order": {"agree": 9, "disagree": 0, "too_close_to_tell": 1}}, "r²SCAN against r²SCAN+rVV10": {"on_each_member's_sign": {"agree": 5, "disagree": 0}, "on_each_pair's_order": {"agree": 10, "disagree": 0}, "mean_difference": -0.225, "mean_absolute_difference_as_percent_of_the_mean_size": 12.4, "mean_absolute_difference_in_changes_between_members_as_percent_of_their_mean_size": 17.5}, "PBEsol against r²SCAN+rVV10": {"on_each_member's_sign": {"agree": 5, "disagree": 0}, "on_each_pair's_order": {"agree": 9, "disagree": 0, "too_close_to_tell": 1}, "mean_difference": -0.343, "mean_absolute_difference_as_percent_of_the_mean_size": 18.9, "mean_absolute_difference_in_changes_between_members_as_percent_of_their_mean_size": 14.9}, "LDA against r²SCAN+rVV10": {"on_each_member's_sign": {"agree": 5, "disagree": 0}, "on_each_pair's_order": {"agree": 10, "disagree": 0}, "mean_difference": -0.151, "mean_absolute_difference_as_percent_of_the_mean_size": 8.3, "mean_absolute_difference_in_changes_between_members_as_percent_of_their_mean_size": 14.0}, "one-shot HSE06 against r²SCAN+rVV10": {"on_each_member's_sign": {"agree": 5, "disagree": 0}, "on_each_pair's_order": {"agree": 10, "disagree": 0}, "mean_difference": -0.354, "mean_absolute_difference_as_percent_of_the_mean_size": 19.5, "mean_absolute_difference_in_changes_between_members_as_percent_of_their_mean_size": 27.6}, "HSE06 against r²SCAN+rVV10": {"on_each_member's_sign": {"agree": 5, "disagree": 0}, "on_each_pair's_order": {"agree": 10, "disagree": 0}, "mean_difference": -0.357, "mean_absolute_difference_as_percent_of_the_mean_size": 19.6, "mean_absolute_difference_in_changes_between_members_as_percent_of_their_mean_size": 27.0}}}, {"quantity": "the film's energy over the compound's usual crystal, in meV per cation", "methods_and_checks": ["Single points, in VASP unless another code is named, on r²SCAN+rVV10 structures that the learned potential PET-MAD searched, at 0 K with static nuclei. One-shot HSE06 is HSE06's energy and levels on r²SCAN+rVV10's orbitals, without self-consistency. r²SCAN+rVV10's bare surface energies, as means over Wulff shapes, against 17 measured on oxides, nearly all by calorimetry on powders: 28% off on average (our mark is 25%), and 7 are too large in size; the changes between them are 79% off (mark 50%), and 37 of 49 go the right way. This missed our marks. The measurements disagree too: monoclinic ZrO2 has 3.45 J/m² by its heat of solution (Radha et al., 2009), and 1.93 by that of adsorbing water (Drazin and Castro, 2015). r²SCAN+rVV10's shifts of the outer atoms, against 18 from diffraction on TiO2, Al2O3, MgO and ZnO: 64% off on average (our mark is 40%), and 12 are too large in size; 16 of 18 have the right sign. This missed our marks. A search with twice the effort, from another seed, found a lower form, by over 0.02 J/m², in 0 of 40 bare films that keep their phase. The largest gain was 0.00 J/m², or 0% of their mean surface energy. The records give the forms so found, but a film with no such start may have missed as much."], "members": [{"member": "monoclinic (P2₁/c), (-101)", "r²SCAN+rVV10": 483.2, "r²SCAN": 425.6, "PBEsol": 397.0, "LDA": 458.6, "one-shot HSE06": 401.9, "HSE06": 401.0}, {"member": "monoclinic (P2₁/c), (011)", "r²SCAN+rVV10": 566.1, "r²SCAN": 493.1, "PBEsol": 467.9, "LDA": 540.3, "one-shot HSE06": 457.1, "HSE06": 456.2}, {"member": "monoclinic (P2₁/c), (110)", "r²SCAN+rVV10": 552.4, "r²SCAN": 477.7, "PBEsol": 448.3, "LDA": 523.8, "one-shot HSE06": 442.9, "HSE06": 441.6}, {"member": "polar orthorhombic (Pca2₁), (011)", "note": "A film that we count as having left this phase is 0.42 J/m² lower in r²SCAN+rVV10. Its faces have over 11 μC/cm² of uncancelled charge. Any faces with which it leaves its phase are passed over, so its faces needn't be those that it has at other thicknesses.", "r²SCAN+rVV10": 693.6, "r²SCAN": 627.7, "PBEsol": 602.6, "LDA": 681.0, "one-shot HSE06": 602.7, "HSE06": 601.2}, {"member": "polar orthorhombic (Pca2₁), (101)", "note": "A film that we count as having left this phase is 0.18 J/m² lower in r²SCAN+rVV10. Its faces have over 11 μC/cm² of uncancelled charge. Any faces with which it leaves its phase are passed over, so its faces needn't be those that it has at other thicknesses.", "r²SCAN+rVV10": 676.7, "r²SCAN": 614.4, "PBEsol": 585.0, "LDA": 649.6, "one-shot HSE06": 586.4, "HSE06": 584.7}, {"member": "polar orthorhombic (Pca2₁), (110)", "r²SCAN+rVV10": 615.3, "r²SCAN": 555.4, "PBEsol": 527.6, "LDA": 592.2, "one-shot HSE06": 535.8, "HSE06": 535.3}, {"member": "tetragonal (P4₂/nmc), (100)", "note": "It has left its phase, as it was cut.", "r²SCAN+rVV10": 584.3, "r²SCAN": 514.4, "PBEsol": 481.8, "LDA": 554.7, "one-shot HSE06": 485.9, "HSE06": 483.5}, {"member": "tetragonal (P4₂/nmc), (112)", "note": "A film that we count as having left this phase is 0.29 J/m² lower in r²SCAN+rVV10. Any faces with which it leaves its phase are passed over, so its faces needn't be those that it has at other thicknesses.", "r²SCAN+rVV10": 694.4, "r²SCAN": 633.1, "PBEsol": 599.3, "LDA": 663.0, "one-shot HSE06": 603.9, "HSE06": 602.6}], "agreement": {"margin": 3.0, "all methods": {"on_each_member's_sign": {"agree": 8, "disagree": 0}, "on_each_pair's_order": {"agree": 27, "disagree": 1}}, "r²SCAN against r²SCAN+rVV10": {"on_each_member's_sign": {"agree": 8, "disagree": 0}, "on_each_pair's_order": {"agree": 27, "disagree": 0, "too_close_to_tell": 1}, "mean_difference": -65.6, "mean_absolute_difference_as_percent_of_the_mean_size": 10.8, "mean_absolute_difference_in_changes_between_members_as_percent_of_their_mean_size": 8.4}, "PBEsol against r²SCAN+rVV10": {"on_each_member's_sign": {"agree": 8, "disagree": 0}, "on_each_pair's_order": {"agree": 27, "disagree": 0, "too_close_to_tell": 1}, "mean_difference": -94.6, "mean_absolute_difference_as_percent_of_the_mean_size": 15.5, "mean_absolute_difference_in_changes_between_members_as_percent_of_their_mean_size": 8.8}, "LDA against r²SCAN+rVV10": {"on_each_member's_sign": {"agree": 8, "disagree": 0}, "on_each_pair's_order": {"agree": 27, "disagree": 0, "too_close_to_tell": 1}, "mean_difference": -25.3, "mean_absolute_difference_as_percent_of_the_mean_size": 4.2, "mean_absolute_difference_in_changes_between_members_as_percent_of_their_mean_size": 7.0}, "one-shot HSE06 against r²SCAN+rVV10": {"on_each_member's_sign": {"agree": 8, "disagree": 0}, "on_each_pair's_order": {"agree": 27, "disagree": 0, "too_close_to_tell": 1}, "mean_difference": -93.7, "mean_absolute_difference_as_percent_of_the_mean_size": 15.4, "mean_absolute_difference_in_changes_between_members_as_percent_of_their_mean_size": 14.7}, "HSE06 against r²SCAN+rVV10": {"on_each_member's_sign": {"agree": 8, "disagree": 0}, "on_each_pair's_order": {"agree": 27, "disagree": 0, "too_close_to_tell": 1}, "mean_difference": -95.0, "mean_absolute_difference_as_percent_of_the_mean_size": 15.6, "mean_absolute_difference_in_changes_between_members_as_percent_of_their_mean_size": 15.0}}}, {"quantity": "the film's gap, in eV", "methods_and_checks": ["Single points, in VASP unless another code is named, on r²SCAN+rVV10 structures that the learned potential PET-MAD searched, at 0 K with static nuclei. One-shot HSE06 is HSE06's energy and levels on r²SCAN+rVV10's orbitals, without self-consistency. The crystals' ionisation energies in HSE06, one-shot or self-consistent, against 9 from photoemission on oxides and GaN: 7% off on average (our mark is 10%), and 3 are too large in size; the changes between them are 71% off (mark 50%), and 24 of 27 go the right way. This missed our marks. A search with twice the effort, from another seed, found a lower form, by over 0.02 J/m², in 0 of 40 bare films that keep their phase. The largest gain was 0.00 J/m², or 0% of their mean surface energy. The records give the forms so found, but a film with no such start may have missed as much. One-shot gaps are wider than self-consistent ones by 10% in TiO2, 32% in CeO2, and within 5% of them in our other compounds that had both."], "members": [{"member": "monoclinic (P2₁/c), (-101)", "r²SCAN+rVV10": 4.57, "one-shot HSE06": 5.79, "HSE06": 5.68}, {"member": "monoclinic (P2₁/c), (011)", "r²SCAN+rVV10": 4.09, "one-shot HSE06": 5.27, "HSE06": 5.13}, {"member": "monoclinic (P2₁/c), (110)", "r²SCAN+rVV10": 4.18, "one-shot HSE06": 5.27, "HSE06": 5.12}, {"member": "polar orthorhombic (Pca2₁), (011)", "note": "A film that we count as having left this phase is 0.42 J/m² lower in r²SCAN+rVV10. Its faces have over 11 μC/cm² of uncancelled charge. Any faces with which it leaves its phase are passed over, so its faces needn't be those that it has at other thicknesses.", "r²SCAN+rVV10": 2.91, "one-shot HSE06": 4.07, "HSE06": 3.78}, {"member": "polar orthorhombic (Pca2₁), (101)", "note": "A film that we count as having left this phase is 0.18 J/m² lower in r²SCAN+rVV10. Its faces have over 11 μC/cm² of uncancelled charge. Any faces with which it leaves its phase are passed over, so its faces needn't be those that it has at other thicknesses.", "r²SCAN+rVV10": 3.19, "one-shot HSE06": 4.37, "HSE06": 4.11}, {"member": "polar orthorhombic (Pca2₁), (110)", "r²SCAN+rVV10": 4.11, "one-shot HSE06": 5.3, "HSE06": 5.18}, {"member": "tetragonal (P4₂/nmc), (100)", "note": "It has left its phase, as it was cut.", "r²SCAN+rVV10": 4.15, "one-shot HSE06": 5.34, "HSE06": 5.22}, {"member": "tetragonal (P4₂/nmc), (112)", "note": "A film that we count as having left this phase is 0.29 J/m² lower in r²SCAN+rVV10. Any faces with which it leaves its phase are passed over, so its faces needn't be those that it has at other thicknesses.", "r²SCAN+rVV10": 3.84, "one-shot HSE06": 5.06, "HSE06": 4.95}], "agreement": {"margin": 0.05, "all methods": {"on_each_member's_sign": {"agree": 8, "disagree": 0}, "on_each_pair's_order": {"agree": 23, "disagree": 1, "too_close_to_tell": 4}}, "one-shot HSE06 against r²SCAN+rVV10": {"on_each_member's_sign": {"agree": 8, "disagree": 0}, "on_each_pair's_order": {"agree": 23, "disagree": 0, "too_close_to_tell": 5}, "mean_difference": 1.18, "mean_absolute_difference_as_percent_of_the_mean_size": 30.4, "mean_absolute_difference_in_changes_between_members_as_percent_of_their_mean_size": 7.1}, "HSE06 against r²SCAN+rVV10": {"on_each_member's_sign": {"agree": 8, "disagree": 0}, "on_each_pair's_order": {"agree": 23, "disagree": 1, "too_close_to_tell": 4}, "mean_difference": 1.02, "mean_absolute_difference_as_percent_of_the_mean_size": 26.2, "mean_absolute_difference_in_changes_between_members_as_percent_of_their_mean_size": 17.4}}}, {"quantity": "the crystal's ionisation energy through the film's faces, as their mean, in eV", "methods_and_checks": ["Single points, in VASP unless another code is named, on r²SCAN+rVV10 structures that the learned potential PET-MAD searched, at 0 K with static nuclei. One-shot HSE06 is HSE06's energy and levels on r²SCAN+rVV10's orbitals, without self-consistency. The crystals' ionisation energies in HSE06, one-shot or self-consistent, against 9 from photoemission on oxides and GaN: 7% off on average (our mark is 10%), and 3 are too large in size; the changes between them are 71% off (mark 50%), and 24 of 27 go the right way. This missed our marks. A search with twice the effort, from another seed, found a lower form, by over 0.02 J/m², in 0 of 40 bare films that keep their phase. The largest gain was 0.00 J/m², or 0% of their mean surface energy. The records give the forms so found, but a film with no such start may have missed as much. One-shot gaps are wider than self-consistent ones by 10% in TiO2, 32% in CeO2, and within 5% of them in our other compounds that had both."], "members": [{"member": "monoclinic (P2₁/c), (-101)", "r²SCAN+rVV10": 6.6, "one-shot HSE06": 7.34, "HSE06": 7.27}, {"member": "monoclinic (P2₁/c), (011)", "r²SCAN+rVV10": 6.2, "one-shot HSE06": 6.93, "HSE06": 6.85}, {"member": "monoclinic (P2₁/c), (110)", "r²SCAN+rVV10": 6.1, "one-shot HSE06": 6.82, "HSE06": 6.75}, {"member": "polar orthorhombic (Pca2₁), (011)", "note": "A film that we count as having left this phase is 0.42 J/m² lower in r²SCAN+rVV10. Its faces have over 11 μC/cm² of uncancelled charge. Any faces with which it leaves its phase are passed over, so its faces needn't be those that it has at other thicknesses."}, {"member": "polar orthorhombic (Pca2₁), (101)", "note": "A film that we count as having left this phase is 0.18 J/m² lower in r²SCAN+rVV10. Its faces have over 11 μC/cm² of uncancelled charge. Any faces with which it leaves its phase are passed over, so its faces needn't be those that it has at other thicknesses."}, {"member": "polar orthorhombic (Pca2₁), (110)", "r²SCAN+rVV10": 6.16, "one-shot HSE06": 6.91, "HSE06": 6.83}, {"member": "tetragonal (P4₂/nmc), (100)", "note": "It has left its phase, as it was cut."}, {"member": "tetragonal (P4₂/nmc), (112)", "note": "A film that we count as having left this phase is 0.29 J/m² lower in r²SCAN+rVV10. Any faces with which it leaves its phase are passed over, so its faces needn't be those that it has at other thicknesses.", "r²SCAN+rVV10": 7.12, "one-shot HSE06": 7.85, "HSE06": 7.83}], "agreement": {"margin": 0.05, "all methods": {"on_each_member's_sign": {"agree": 5, "disagree": 0}, "on_each_pair's_order": {"agree": 9, "disagree": 0, "too_close_to_tell": 1}}, "one-shot HSE06 against r²SCAN+rVV10": {"on_each_member's_sign": {"agree": 5, "disagree": 0}, "on_each_pair's_order": {"agree": 9, "disagree": 0, "too_close_to_tell": 1}, "mean_difference": 0.734, "mean_absolute_difference_as_percent_of_the_mean_size": 11.4, "mean_absolute_difference_in_changes_between_members_as_percent_of_their_mean_size": 2.8}, "HSE06 against r²SCAN+rVV10": {"on_each_member's_sign": {"agree": 5, "disagree": 0}, "on_each_pair's_order": {"agree": 9, "disagree": 0, "too_close_to_tell": 1}, "mean_difference": 0.67, "mean_absolute_difference_as_percent_of_the_mean_size": 10.4, "mean_absolute_difference_in_changes_between_members_as_percent_of_their_mean_size": 5.6}}}, {"quantity": "the mean surface stress, in N/m", "methods_and_checks": ["Single points, in VASP unless another code is named, on r²SCAN+rVV10 structures that the learned potential PET-MAD searched, at 0 K with static nuclei. One-shot HSE06 is HSE06's energy and levels on r²SCAN+rVV10's orbitals, without self-consistency. It hasn't been checked against measurements. A search with twice the effort, from another seed, found a lower form, by over 0.02 J/m², in 0 of 40 bare films that keep their phase. The largest gain was 0.00 J/m², or 0% of their mean surface energy. The records give the forms so found, but a film with no such start may have missed as much."], "members": [{"member": "monoclinic (P2₁/c), (-101)", "r²SCAN+rVV10": -1.34}, {"member": "monoclinic (P2₁/c), (011)", "r²SCAN+rVV10": -0.67}, {"member": "monoclinic (P2₁/c), (110)", "r²SCAN+rVV10": -0.02}, {"member": "polar orthorhombic (Pca2₁), (011)", "note": "A film that we count as having left this phase is 0.42 J/m² lower in r²SCAN+rVV10. Its faces have over 11 μC/cm² of uncancelled charge. Any faces with which it leaves its phase are passed over, so its faces needn't be those that it has at other thicknesses."}, {"member": "polar orthorhombic (Pca2₁), (101)", "note": "A film that we count as having left this phase is 0.18 J/m² lower in r²SCAN+rVV10. Its faces have over 11 μC/cm² of uncancelled charge. Any faces with which it leaves its phase are passed over, so its faces needn't be those that it has at other thicknesses."}, {"member": "polar orthorhombic (Pca2₁), (110)", "r²SCAN+rVV10": -0.89}, {"member": "tetragonal (P4₂/nmc), (100)", "note": "It has left its phase, as it was cut."}, {"member": "tetragonal (P4₂/nmc), (112)", "note": "A film that we count as having left this phase is 0.29 J/m² lower in r²SCAN+rVV10. Any faces with which it leaves its phase are passed over, so its faces needn't be those that it has at other thicknesses.", "r²SCAN+rVV10": -1.49}]}, {"quantity": "the vacuum's level beside the polarisation's negative face, over that beside its positive one, in eV", "methods_and_checks": ["Single points, in VASP unless another code is named, on r²SCAN+rVV10 structures that the learned potential PET-MAD searched, at 0 K with static nuclei. One-shot HSE06 is HSE06's energy and levels on r²SCAN+rVV10's orbitals, without self-consistency. It hasn't been checked against measurements. A search with twice the effort, from another seed, found a lower form, by over 0.02 J/m², in 0 of 40 bare films that keep their phase. The largest gain was 0.00 J/m², or 0% of their mean surface energy. The records give the forms so found, but a film with no such start may have missed as much."], "members": [{"member": "polar orthorhombic (Pca2₁), (011)", "note": "A film that we count as having left this phase is 0.42 J/m² lower in r²SCAN+rVV10. Its faces have over 11 μC/cm² of uncancelled charge. Any faces with which it leaves its phase are passed over, so its faces needn't be those that it has at other thicknesses.", "r²SCAN+rVV10": 1.64, "r²SCAN": 1.64, "PBEsol": 1.48, "LDA": 1.48}, {"member": "polar orthorhombic (Pca2₁), (101)", "note": "A film that we count as having left this phase is 0.18 J/m² lower in r²SCAN+rVV10. Its faces have over 11 μC/cm² of uncancelled charge. Any faces with which it leaves its phase are passed over, so its faces needn't be those that it has at other thicknesses.", "r²SCAN+rVV10": 1.64, "r²SCAN": 1.65, "PBEsol": 1.51, "LDA": 1.5}], "agreement": {"margin": 0.05, "all methods": {"on_each_member's_sign": {"agree": 2, "disagree": 0}, "on_each_pair's_order": {"agree": 0, "disagree": 0, "too_close_to_tell": 1}}, "r²SCAN against r²SCAN+rVV10": {"on_each_member's_sign": {"agree": 2, "disagree": 0}, "on_each_pair's_order": {"agree": 0, "disagree": 0, "too_close_to_tell": 1}, "mean_difference": 0.005, "mean_absolute_difference_as_percent_of_the_mean_size": 0.3, "mean_absolute_difference_in_changes_between_members_as_percent_of_their_mean_size": null}, "PBEsol against r²SCAN+rVV10": {"on_each_member's_sign": {"agree": 2, "disagree": 0}, "on_each_pair's_order": {"agree": 0, "disagree": 0, "too_close_to_tell": 1}, "mean_difference": -0.145, "mean_absolute_difference_as_percent_of_the_mean_size": 8.8, "mean_absolute_difference_in_changes_between_members_as_percent_of_their_mean_size": null}, "LDA against r²SCAN+rVV10": {"on_each_member's_sign": {"agree": 2, "disagree": 0}, "on_each_pair's_order": {"agree": 0, "disagree": 0, "too_close_to_tell": 1}, "mean_difference": -0.15, "mean_absolute_difference_as_percent_of_the_mean_size": 9.1, "mean_absolute_difference_in_changes_between_members_as_percent_of_their_mean_size": null}}}, {"quantity": "the polar shift in the film's middle, as a percentage of the crystal's", "methods_and_checks": ["Single points, in VASP unless another code is named, on r²SCAN+rVV10 structures that the learned potential PET-MAD searched, at 0 K with static nuclei. One-shot HSE06 is HSE06's energy and levels on r²SCAN+rVV10's orbitals, without self-consistency. It hasn't been checked against measurements. A search with twice the effort, from another seed, found a lower form, by over 0.02 J/m², in 0 of 40 bare films that keep their phase. The largest gain was 0.00 J/m², or 0% of their mean surface energy. The records give the forms so found, but a film with no such start may have missed as much."], "members": [{"member": "polar orthorhombic (Pca2₁), (011)", "note": "A film that we count as having left this phase is 0.42 J/m² lower in r²SCAN+rVV10. Its faces have over 11 μC/cm² of uncancelled charge. Any faces with which it leaves its phase are passed over, so its faces needn't be those that it has at other thicknesses.", "r²SCAN+rVV10": 76.0}, {"member": "polar orthorhombic (Pca2₁), (101)", "note": "A film that we count as having left this phase is 0.18 J/m² lower in r²SCAN+rVV10. Its faces have over 11 μC/cm² of uncancelled charge. Any faces with which it leaves its phase are passed over, so its faces needn't be those that it has at other thicknesses.", "r²SCAN+rVV10": 45.0}, {"member": "polar orthorhombic (Pca2₁), (110)", "r²SCAN+rVV10": 101.0}]}]}